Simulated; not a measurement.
{"formula": "Ag2BiSbSe4", "space_group": "Imma", "property": "spin–orbit splittings at the band edges", "method": {"name": "r²SCAN with spin–orbit coupling", "program": "dft", "known_error": "In our tests on 11 semiconductors with no atom heavier than tellurium, r²SCAN's split-off energies were typically 5% under the measured ones (in Carrier and Wei, arXiv:cond-mat/0403409), while its gaps are usually too narrow, and its spin splittings have had only one test against measurement (Sakano et al., arXiv:1205.3005)."}, "notes": ["The bands, and so the gap, were made self-consistent with spin–orbit coupling, with no atom moved.", "The crystal has an inversion, which with time reversal keeps every level twofold, so no band's spins are split.", "Coordinates of k are in the reciprocal axes of the conventional cell.", "The remaining notes are on the crystal's structure and ground state.", "r²SCAN puts Cu's and Ag's filled d levels too high, so such a compound's gap is typically 0.6 to 1.1 eV too narrow, and can close."], "caution": "Some of these results are doubtful; see the notes after them.", "values": {"r²SCAN_gap_without_the_coupling_eV": 0.39, "r²SCAN_gap_with_the_coupling_eV": 0.3, "valence_top_at": "near k = (0, 0.08, 1)", "conduction_bottom_at": "near k = (0.38, 0, 0.37)", "valence_spin_splitting_meV": 0, "valence_spin_splitting_coefficient_α_eV_Å": 0, "conduction_spin_splitting_meV": 0, "conduction_spin_splitting_coefficient_α_eV_Å": 0}, "structure": {"cell": {"a": 8.181, "b": 8.224, "c": 11.604}, "sites": [["Ag", "4a", 0, 0, 0], ["Ag", "4c", 0.25, 0.25, 0.25], ["Bi", "4b", 0, 0, 0.5], ["Sb", "4d", 0.25, 0.25, 0.75], ["Se", "8h", 0, 0.0015, 0.246], ["Se", "8i", 0.2419, 0.25, 0.0007]], "relaxed_in": "r²SCAN", "starting_structure": "a calculated one from the Alexandria database"}, "ground_state": {"method": "r²SCAN", "program": "dft", "energy_above_hull_meV_per_atom": 18, "magnetic_order": "none"}, "notes_on_the_results": {"notes": ["In so narrow a gap the coupling may have inverted the bands, which this calculation doesn't check.", "Without the coupling, neither edge is a threefold level that lies clear of the other bands, so no split-off energy is given."]}, "run_times": {"this_property": ["r²SCAN+SOC single point with band energies (16 atoms, 48 k-points, with a search for the band edges over many further k-points): 30 s on 16 vCPUs (AMD EPYC)."]}}